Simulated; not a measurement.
{"formula": "Li3CuH4", "space_group": "Pmn2_1", "property": "effective masses", "method": {"name": "r²SCAN without spin–orbit coupling or phonons, as the bare bands' conductivity masses, averaged over each edge's carriers at 300 K", "program": "The DFT code and BoltzTraP2 26.3.1", "known_error": "In our tests against HSE06 with spin–orbit coupling, r²SCAN's mean masses were 8% off for the electrons of 12 semiconductors and 13% off for the holes of nine, which were mostly too light."}, "notes": ["A carrier's mass is the harmonic mean over directions.", "The distance to the next band is the least at one k-point, among the states within 0.1 eV of the edge.", "Coordinates of k are in the reciprocal axes of the conventional cell.", "The remaining notes are on the crystal's structure and ground state.", "The gap in r²SCAN is typically 20 to 30% too narrow, by our tests."], "structure": {"cell": {"a": 5.96, "b": 5.168, "c": 4.689}, "sites": [["Li", "2a", 0, 0.1323, 0], ["Li", "4b", 0.2472, 0.3246, 0.4985], ["Cu", "2a", 0, 0.8155, 0.4957], ["H", "2a", 0, 0.1203, 0.5896], ["H", "2a", 0, 0.8079, 0.15], ["H", "4b", 0.2318, 0.6768, 0.5951]], "relaxed_in": "r²SCAN", "starting_structure": "a calculated one from the Alexandria database"}, "values": {"electron_mass_mₑ": 0.54, "electron_masses_by_direction_mₑ": {"along b": 0.4, "along a": 0.53, "along c": 0.84}, "electron_density_of_states_mass_mₑ": 0.88, "effective_density_of_conduction_states_at_300_K_per_cm3": 2.1e+19, "conduction_bottom_at": "near k = (0.3, 0, 0)", "distance_to_the_next_conduction_band_eV": 0.49, "hole_mass_mₑ": 1.2, "hole_masses_by_direction_mₑ": {"along c": 0.55, "along b": 2.2, "along a": 3.3}, "hole_density_of_states_mass_mₑ": 1.5, "effective_density_of_valence_states_at_300_K_per_cm3": 4.4e+19, "valence_top_at": "Γ", "distance_to_the_next_valence_band_eV": 0.32}, "ground_state": {"method": "r²SCAN", "program": "dft", "energy_above_hull_meV_per_atom": 3, "magnetic_order": "none"}, "run_times": {"this_property": ["r²SCAN single point with band energies (16 atoms, 72 k-points, bands at 75 k-points): 13 s on 4 vCPUs (Intel Xeon).", "r²SCAN single point with band energies, 5 runs (16 atoms, 72 k-points): from 5 s to 15 s (both of those: bands at 320 k-points) on 16 vCPUs, summing to 54 s.", "BoltzTraP2, band interpolation and Boltzmann transport (16 atoms, 6 bands, 697 irreducible k-points): 30 s on 4 vCPUs (AMD EPYC).", "Together these used 17 vCPU-minutes."]}}